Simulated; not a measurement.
{"formula": "SrGeOSe2", "space_group": "P2_12_12_1", "property": "spin–orbit splittings at the band edges", "method": {"name": "r²SCAN with spin–orbit coupling", "program": "dft", "known_error": "In our tests on 11 semiconductors with no atom heavier than tellurium, r²SCAN's split-off energies were typically 5% under the measured ones (in Carrier and Wei, arXiv:cond-mat/0403409), while its gaps are usually too narrow, and its spin splittings have had only one test against measurement (Sakano et al., arXiv:1205.3005)."}, "notes": ["The bands, and so the gap, were made self-consistent with spin–orbit coupling, with no atom moved.", "The remaining notes are on the crystal's structure and ground state.", "The gap in r²SCAN is typically 20 to 30% too narrow, by our tests."], "structure": {"cell": {"a": 4.696, "b": 8.379, "c": 12.666}, "sites": [["Sr", "4a", 0.0819, 0.0668, 0.146], ["Ge", "4a", 0.2327, 0.3394, 0.567], ["O", "4a", 0.0208, 0.8198, 0.0385], ["Se", "4a", 0.0779, 0.2503, 0.7296], ["Se", "4a", 0.0794, 0.4129, 0.0322]], "relaxed_in": "r²SCAN", "starting_structure": "a calculated one from the Open Quantum Materials Database"}, "values": {"r²SCAN_gap_without_the_coupling_eV": 2.91, "r²SCAN_gap_with_the_coupling_eV": 2.86, "valence_top_at": "Γ", "conduction_bottom_at": "Γ", "valence_spin_splitting_meV": 3, "valence_spin_splitting_coefficient_α_eV_Å": 0.08, "conduction_spin_splitting_meV": 0, "conduction_spin_splitting_coefficient_α_eV_Å": "under 0.05"}, "measured": ["Measured: band gap 3.16 eV (orthorhombic).", "Measured: band gap 3.16 eV (UV-vis diffuse reflectance)."], "ground_state": {"method": "r²SCAN", "program": "dft", "energy_above_hull_meV_per_atom": 0, "magnetic_order": "none"}, "notes_on_the_results": {"notes": ["Without the coupling, neither edge is a threefold level that lies clear of the other bands, so no split-off energy is given.", "Spins at the valence edge: the band's two branches lie 2.5 meV apart. The edge lies 0.016 Å⁻¹ from Γ, where time reversal makes them meet, and under 1 meV higher than the band there. Near Γ they part by 2αk, with a linear coefficient α of 0.08 eV Å along [0 1 0] and next to nothing across it. The spins point towards the point or away from it, in a radial pattern, one way where k lies along [0 1 0] and the other way where it lies across that. Their component along any one axis makes up at most 83% of their squared length, with each direction of k weighted by its splitting squared. By the same measure, Rashba's pattern makes up 0%.", "Spins at the conduction edge: the band's two branches lie within 1 meV of each other. Near Γ they have no splitting that is linear in k, or one with a coefficient under 0.05 eV Å."]}, "run_times": {"this_property": ["r²SCAN+SOC single point with band energies (20 atoms, 24 k-points, with a search for the band edges over many further k-points): 12 min on 16 vCPUs (AMD EPYC)."]}}